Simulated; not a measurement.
{"formula": "Pd4PtBi2", "space_group": "C2/m", "property": "plasma frequency and Fermi velocity", "method": {"name": "r²SCAN", "program": "The DFT code and BoltzTraP2 26.3.1", "known_error": "In our tests on 28 metals, its plasma frequencies missed the measured ones by 13% in the median and were mostly too high, most of all in the magnets Fe and FeSn, at 1.7 and 2.6 times the measured."}, "notes": ["BoltzTraP2 interpolated the bands from 1814 irreducible k-points. The sums over the Fermi surface are at 300 K, without spin–orbit coupling. The plasma frequency is Drude's, unscreened. All electrons are taken to have one mean free path λ, which isn't calculated. Correlations that make electrons heavier are left out."], "values": {"plasma_frequency_eV": 3.55, "rms_fermi_velocity_1e5_m_per_s": 4.77, "resistivity_times_mean_free_path_1e-16_ohm_m2": 20.2, "lowest_plasma_frequency_eV": 2.86, "highest_plasma_frequency_eV": 4.27, "resistivity_times_mean_free_path_along_best_axis_1e-16_ohm_m2": 14.9, "resistivity_times_mean_free_path_along_worst_axis_1e-16_ohm_m2": 29.0}, "structure": {"cell": {"a": 14.355, "b": 5.844, "c": 6.815, "beta": 117.18}, "sites": [["Pd", "4i", 0.0951, 0, 0.4114], ["Pd", "4i", 0.3664, 0, 0.1367], ["Pd", "8j", 0.2262, 0.2473, 0.266], ["Pt", "4g", 0, 0.251, 0], ["Bi", "4i", 0.1313, 0, 0.8562], ["Bi", "4i", 0.3993, 0, 0.5929]], "relaxed_in": "r²SCAN", "starting_structure": "a calculated one, made by putting other elements into a structure from the Materials Project or the Crystallography Open Database and relaxing it with the learned potential PET-OMat"}, "ground_state": {"method": "r²SCAN", "program": "dft", "energy_above_hull_meV_per_atom": 22, "magnetic_order": "none"}, "notes_on_the_results": {"notes": ["The plasma frequency is 4.27 eV at 10° from the normal to the ab plane, 3.37 along b and 2.86 at 10° from a, with a root mean square of 3.55. On their own k-mesh, these sums have 0.38 states per eV and atom at the Fermi level.", "The resistivity times λ is 14.9 × 10⁻¹⁶ Ω m² at 10° from the normal to the ab plane, 21.3 along b and 29.0 at 10° from a, with a harmonic mean of 20.2."]}, "run_times": {"this_property": ["r²SCAN single point with band energies, 9 runs (14 atoms, 200 k-points): from 12 s (bands at 95 k-points) to 65 s (bands at 605 k-points) on 16 vCPUs, summing to 6.0 min.", "BoltzTraP2, band interpolation and Boltzmann transport, 4 runs (14 atoms, 7 bands): from 2 s (95 irreducible k-points) to 13 s (1,814 irreducible k-points) on 4 vCPUs (AMD EPYC), summing to 23 s.", "Together these used 97 vCPU-minutes."]}}